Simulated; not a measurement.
{"formula": "HgZn2Te3", "space_group": "Cc", "property": "point defect", "of": {"defect": "Te on Zn's site", "site": ["Zn", "4a", 0.0018, 0.417, 0.0013]}, "method": {"name": "HSE06 supercell at one k-point, with the atoms held where r²SCAN+rVV10 left them after a search in PBEsol, and corrected for its size", "program": "VASP 6.6.1, with our DFT code for the band gap and the permittivities, and pydefect 0.10.1 for the correction"}, "notes": ["Charges from +4 to −2 were calculated, in a supercell of 48 atoms whose images lie 11.6 Å apart. There, at one mean-value k-point, away from Γ, VASP relaxed 29 defect structures with PBEsol, and then, with r²SCAN+rVV10, the best at each charge that the defect held. A relaxation stops, often at its first step in the second functional, once it is predicted to gain under 4 meV more in the first or 8 meV in the second, and that gain is counted. One that runs out of steps may have up to 50 meV left. The size correction (after Kumagai and Oba) uses a static permittivity of 13.3 to 13.6 by axis. Of two sites it is on the one that is lowest at a charge of +4, by 0.01 eV in PBEsol. Its other charges were started only there, and on another site its levels may differ.", "The remaining notes are on the crystal's structure and ground state.", "Without spin–orbit coupling, a narrow gap in r²SCAN+rVV10 of a compound of Sb, Te, Hg or Tl can be too wide as well as too narrow.", "With spin–orbit coupling a gap in r²SCAN+rVV10 is usually too narrow, so it needn't be nearer the real one than the gap without."], "caution": "Some of these results are doubtful; see the notes after them.", "structure": {"cell": {"a": 7.609, "b": 13.22, "c": 7.603, "beta": 109.23}, "sites": [["Hg", "4a", 0, 0.0868, 0], ["Zn", "4a", 0.0021, 0.2538, 0.5027], ["Zn", "4a", 0.0018, 0.417, 0.0013], ["Te", "4a", 0.1088, 0.418, 0.3689], ["Te", "4a", 0.1344, 0.2604, 0.871], ["Te", "4a", 0.1372, 0.0925, 0.3911]], "relaxed_in": "r²SCAN+rVV10", "starting_structure": "a calculated one from the Alexandria database"}, "values": {"host_band_gap_eV": 1.44, "stable_charges": [2, 1, 0, -2], "transition_levels": [{"charges": "+2/+1", "above_valence_band_eV": 0.19, "below_conduction_band_eV": 1.25}, {"charges": "+1/0", "above_valence_band_eV": 0.44, "below_conduction_band_eV": 1.0}, {"charges": "0/-2", "above_valence_band_eV": 1.18, "below_conduction_band_eV": 0.26}]}, "ground_state": {"method": "r²SCAN+rVV10", "program": "our DFT code", "energy_above_hull_meV_per_atom": 4, "magnetic_order": "none"}, "notes_on_the_results": {"notes": ["VASP then ran HSE06 on five of the defect's structures and on the perfect cell, with the atoms held. Those are the states that were stable in r²SCAN or might become so, and the hybrid hasn't tested any other charge. The valence-band top is the perfect cell's highest level, moved by r²SCAN's step from its k-point to the true top, and the gap of 1.4 eV is HSE06's by our DFT code. These values leave out spin–orbit coupling, which narrows the ground state's gap by 0.26 eV.", "As the Fermi level rises through the gap, the defect's charge goes from +2 to +1, then 0, then −2. (+2/+1) lies 0.19 eV above the valence-band top and 1.25 eV below the conduction-band bottom. (+1/0) lies 0.44 eV above the valence-band top and 1.00 eV below the conduction-band bottom. (0/−2) lies 1.18 eV above the valence-band top and 0.26 eV below the conduction-band bottom. It takes more than one electron at once (negative U), and there the charge −1 lies 0.19 eV higher.", "Counting from the valence-band top, the study from r²SCAN+rVV10's energies, in the same gap, has (+2/+1) at 0.14 eV; (+1/0) at 0.48 eV; (0/−2) at 1.07 eV.", "At a charge of +2, it has 4 Te at 2.90 to 2.99 Å, where Zn had 4 Te at 2.64 Å. At a charge of +1, with one unpaired electron and 77% of the atoms' spin on two Te, it has 4 Te at 2.88 to 3.37 Å, where Zn had 4 Te at 2.64 Å, and lies 0.9 Å off the site. At a charge of 0, it has 3 Te at 2.86 to 2.95 Å, where Zn had 4 Te at 2.64 Å (of which 1 Te is now 3.59 Å away), and lies 1.0 Å off the site. At a charge of −2, it has 2 Zn at 2.63 Å and 1 Te at 2.79 Å, where Zn had 4 Te at 2.64 Å (of which 3 Te are now 3.32 to 3.92 Å away), and lies 2.1 Å off the site, and one Te atom has moved 1.8 Å away from the defect's site, and two Te have formed a bond of 3.09 Å.", "That near the valence-band top, and at so high a charge, (+2/+1) may not lie in the gap at all, given the error of the correction for the cell's size. That near the conduction-band bottom, and at so high a charge, (0/−2) may not lie in the gap at all, given the error of the correction for the cell's size.", "At a charge of −2 it has moved so far that it is really an interstitial beside a vacancy. Only the nearest neighbours are listed, so longer bonds may be left out."], "on_the_method": {"known_error": "This sort of defect wasn't checked systematically, but donors' levels deeper than 0.1 eV were 0.3 eV from measured ones on average, and anion vacancies' 0.5 eV."}}, "run_times": {"this_property": ["Our DFT code, r²SCAN single point, 2 runs (12 atoms): 9 s (3×3×3 k-mesh) and 48 s (5×5×5 k-mesh) on 4 vCPUs.", "Our DFT code, r²SCAN single point with band energies (12 atoms, 4×4×4 k-mesh, bands at 94 k-points): 43 s on 4 vCPUs (Intel Xeon 6975P-C).", "Our DFT code, r²SCAN single point with band energies (12 atoms, 4×4×4 k-mesh, bands at 5 k-points): 3 s on one H100 GPU.", "Our DFT code, HSE06 single point (12 atoms, 36 k-points): 3.5 min on 16 vCPUs (Intel Xeon).", "Our DFT code, r²SCAN single point with band energies (12 atoms, 4×4×4 k-mesh, bands at 4 k-points): 14 s on 4 vCPUs (AMD EPYC 9R45).", "Our DFT code, r²SCAN DFPT Γ-point phonons, permittivity and Born charges with their ground state (12 atoms, 4×4×4 k-mesh, further k-points of its own for the field's response): 18 min on 4 vCPUs (Intel Xeon 6975P-C).", "pydefect, finite-size charge corrections, 31 runs: 1 to 3 s each on 4 vCPUs (AMD EPYC), summing to 67 s.", "Its runs, timed or not, include those on the perfect crystal, and the semilocal search for the defect's structures."]}}